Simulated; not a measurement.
{"formula": "VFePd4", "space_group": "Pmmm", "property": "magnetocrystalline anisotropy and orbital moments", "method": {"name": "r²SCAN with spin–orbit coupling, in the projected form, by second variation, summed by tetrahedra", "program": "dft", "known_error": "On 20 ferromagnetic metals in our tests, given their measured structures and orders, it had the measured easy direction for 16 and the anisotropy constant within a factor of two for 10, but another order can reverse its sign. r²SCAN has no unique form for spins that can tilt. On 60 random magnets with small cells, in the DFT code but with smearing, older PAW data and coarser k-meshes, the spin–orbit part in its multicollinear form, which we trust less, differed from the projected form's by a median of 21%, and had the other sign for 6. In the projected form, second variation came within 10% of self-consistent runs for 56 of the 58 of those that had both."}, "notes": ["In the calculated order, spins are parallel out to 4.63 Å, and opposed in all of the Fe–V pairs at 4.76 Å and in none of the Fe–Fe pairs at 5.58 Å. The real crystal's pattern can be another.", "Spin–orbit coupling is added to the collinear state by second variation. In r²SCAN the spin moments within atomic spheres are V −1.50, Fe 3.43, Pd1 0.26, Pd2 0.04 μB. The magnetic atoms are taken to be those of V and Fe.", "The anisotropy field is 2K/M, the magnetic hardness is √(K/μ₀M²), and the bound on the energy product is for a coercivity as large as that field.", "The anisotropy is for 0 K, and includes the dipolar energy. We haven't tested the orbital moments against measurements.", "An element's sites are numbered as they come in the structure.", "The remaining notes are on the crystal's structure and ground state.", "r²SCAN puts the magnetic metals Cr, Fe and Co too low in energy beside many of their compounds, so one that has been made can seem unstable, most of all where that element is among its competing phases.", "r²SCAN can give a metal moments that are too large, or that the real one lacks, and can choose the wrong order."], "caution": "Some of these results are doubtful; see the notes after them.", "structure": {"cell": {"a": 2.791, "b": 3.7, "c": 8.309}, "sites": [["V", "1a", 0, 0, 0], ["Fe", "1h", 0.5, 0.5, 0.5], ["Pd", "2q", 0, 0, 0.3384], ["Pd", "2t", 0.5, 0.5, 0.1612]], "relaxed_in": "r²SCAN", "starting_structure": "a calculated one from the Open Quantum Materials Database"}, "values": {"anisotropy_constant_MJ_per_m3": 0.14, "anisotropy_energy_meV_per_magnetic_atom": 0.037, "easy_axis": "b", "hard_axis": "a", "direction_is_clear_of_the_k_point_error": true, "anisotropy_field_T": 1.2, "magnetic_hardness_parameter": 1.42, "bound_on_the_energy_product_kJ_per_m3": 17, "spin_magnetisation_T": 0.29, "orbital_moments_μB": {"spins along b": {"V": -0.013, "Fe": 0.063, "Pd1": 0.025, "Pd2": 0.01}, "spins along c": {"V": 0.011, "Fe": 0.064, "Pd1": 0.026, "Pd2": 0.008}}}, "ground_state": {"method": "r²SCAN", "program": "dft", "energy_above_hull_meV_per_atom": 32, "magnetic_order": "ferrimagnetic"}, "notes_on_the_results": {"notes": ["The easiest direction is b. Spins along c cost 0.0367 meV per magnetic atom more, and along a, the hardest, 0.2605. The barrier between the first two is K = 0.137 MJ/m³, to within about 0.061 from the k-points and how they are summed.", "In meV per magnetic atom, the energy along c less that along b is made of −0.038 from spin–orbit coupling in second variation with smearing, +0.009 from removing the smearing and +0.066 from the dipolar fields between the atoms (without a sample's shape). Half the change in each element's spin–orbit energy is V +0.054, Fe −0.080, Pd −0.014. That splits what two elements cause together equally between them, and would add up to the first part if second order were exact.", "Orbital moments are means over a site's atoms, projected on orthogonalised (Löwdin) atomic orbitals, in second variation, and positive where parallel to the atom's spin.", "The elements' parts nearly cancel, so second variation may be far off a self-consistent result.", "The dipolar part is summed over the spin density of the run without spin–orbit coupling. It leaves out each atom's field on itself, taking an atom to be all the points that lie nearest to it.", "In its projected form, r²SCAN sees the spin density only along the direction that is being tested, so a tilt of the spins away from that direction has no exchange field.", "The finest k-mesh has 4,096 points. The directions' energies are summed on it by tetrahedra, which have no smearing but converge more slowly with the k-mesh. The density, the spin and orbital moments and the elements' shares have a Gaussian smearing of 0.1 eV. The PAW data and the cutoff, of 561 eV, are the defaults of the DFT code."]}, "run_times": {"this_property": ["r²SCAN single point (6 atoms, 512 k-points, spin-polarised): 26 s on 4 vCPUs (Intel Xeon).", "NumPy and SciPy, dipolar sum over the spin density: 3 s on 4 vCPUs (Intel Xeon).", "r²SCAN single point with force-theorem magnetic anisotropy, continued from the converged state (6 atoms, 512 k-points, 4,096-point k-mesh for the non-self-consistent bands, spin-polarised): 3.3 min on 4 vCPUs (Intel Xeon).", "Together these used 15 vCPU-minutes."]}}